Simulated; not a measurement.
{"formula": "Tl3Co2Cl8", "space_group": "C2/m", "property": "electric field gradients and quadrupole couplings", "method": {"name": "r²SCAN+U+rVV10 (U = 2.3 eV on Co)", "program": "dft", "known_error": "In our tests on 74 crystals, none a known magnet or with a U, 83 quadrupole couplings lay typically 10% from the measured ones, but small ones can be far off, and in four salts with nearly degenerate d orbitals Fe's Mössbauer splittings were mostly 1.6 to 3 times too large."}, "notes": ["The gradients are for atoms at rest. Vzz is the tensor's principal value of largest size. A coupling is the size of eQVzz/h, for the isotope's tabulated quadrupole moment Q (Stone, IAEA, INDC(NDS)-0833, 2021). A site's number counts its element's sites in the structure's order.", "Spin–orbit coupling is left out, which can move the gradients at and beside Tl. In our tests it moved some heavy elements' by next to nothing, and Bi's in Bi₂Se₃ by over half.", "We haven't compared a gradient at Tl1 and Tl2 with measurement, so the known error doesn't cover it.", "The gradients are those of the magnetic state, whose order, uneven filling of the orbitals or slight distortion can give a site a gradient or an asymmetry that the structure's symmetry forbids. Where it makes a site's atoms differ, the largest is given. An NQR line leaves out the hyperfine field of that order, which would split it.", "The remaining notes are on the crystal's structure and ground state.", "r²SCAN+U+rVV10 can choose the wrong magnetic order, or give one to a crystal that really has none.", "With a U, an order of the d orbitals can distort a crystal far more than it really does."], "caution": "Some of these results are doubtful; see the notes after them.", "structure": {"cell": {"a": 12.123, "b": 7.029, "c": 9.646, "beta": 119.06}, "sites": [["Tl", "2a", 0, 0, 0], ["Tl", "4i", 0.2219, 0, 0.6122], ["Co", "4i", 0.403, 0, 0.2116], ["Cl", "4i", 0.2741, 0, 0.3143], ["Cl", "4i", 0.2767, 0, 0.9506], ["Cl", "8j", 0.0306, 0.2482, 0.2962]], "relaxed_in": "r²SCAN+U+rVV10 (U = 2.3 eV on Co)", "starting_structure": "a calculated one from the Alexandria database"}, "values": {"sites": {"Tl1": {"Vzz_1e21_V_per_m2": -10.2, "asymmetry": 0.32}, "Tl2": {"Vzz_1e21_V_per_m2": -6.02, "asymmetry": 0.37}, "Co": {"Vzz_1e21_V_per_m2": 3.5, "asymmetry": 0.29, "isotope": "59Co", "quadrupole_coupling_size_MHz": 35.6, "highest_NQR_line_MHz": 7.56}, "Cl1": {"Vzz_1e21_V_per_m2": 7.21, "asymmetry": 0.56, "Vzz_axis": "towards a neighbouring Co", "isotope": "35Cl", "quadrupole_coupling_size_MHz": 14.3, "highest_NQR_line_MHz": 7.48}, "Cl2": {"Vzz_1e21_V_per_m2": 9.74, "asymmetry": 0.67, "Vzz_axis": "towards a neighbouring Co", "isotope": "35Cl", "quadrupole_coupling_size_MHz": 19.2, "highest_NQR_line_MHz": 10.3}, "Cl3": {"Vzz_1e21_V_per_m2": 6.36, "asymmetry": 0.29, "Vzz_axis": "towards a neighbouring Co", "isotope": "35Cl", "quadrupole_coupling_size_MHz": 12.6, "highest_NQR_line_MHz": 6.37}}}, "ground_state": {"method": "r²SCAN+U+rVV10", "program": "dft", "energy_above_hull_meV_per_atom": 105, "magnetic_order": "antiferromagnetic"}, "notes_on_the_results": {"notes": ["By Löwdin's projections, Cl1's p orbital along the axis of Vzz holds 1.76 electrons, and the two across it 1.87 each on average; Cl2's p orbital along the axis of Vzz holds 1.73 electrons, and the two across it 1.90 each on average; Cl3's p orbital along the axis of Vzz holds 1.77 electrons, and the two across it 1.86 each on average. These counts move charge from anions to cations, so they compare only between sites with like neighbours, and to about 0.03 electron. In our tests an imbalance of under 0.2 electron followed the gradient poorly.", "At Tl1, Tl2 and Co, a coarser mesh of k-points may change the gradient by up to a quarter, or by 0.04 × 10²¹ V/m² where it is small.", "The remaining notes are on the crystal's structure and ground state.", "The crystal's relaxation began in space group R-3m with 13 atoms in the primitive cell, and didn't keep that symmetry.", "The electrons with a U may settle in several states, and this is the lowest that a search found in this cell.", "The ground state's Fermi level lies about 0.2 eV below a gap of about 2.7 eV, with 2 holes between them for every 26 atoms.", "The crystal comes out as a metal with its U, which suits insulators: a U favours moments, and an order of charges or orbitals that would open a gap can be missed."]}, "run_times": {"this_property": ["r²SCAN+U+rVV10 single point with electric field gradients, 2 runs (26 atoms, spin-polarised): 79 s (72 k-points) and 1.7 min (144 k-points) on 16 vCPUs (Intel Xeon).", "r²SCAN+U+rVV10 single point (26 atoms, 144 k-points, spin-polarised): 2.5 min on 16 vCPUs (Intel Xeon).", "Together these used 89 vCPU-minutes."]}}